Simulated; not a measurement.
{"fragment": "HI", "formula": "HI", "face": "Al₃Ti(110)", "about": "Part of a network of reactions for the thermal atomic layer deposition of Al3Ti on itself. The slab was cut from the crystal at rev-vdW-DF2's lattice (a = 3.833, c = 8.610 Å), and is 8.1 Å thick, with its lowest 57% of atoms held and Al outermost. In rev-vdW-DF2 it had the lowest surface energy of 23 endings of 9 low-index faces that aren't polar, each in its smallest cell, at chemical potentials midway between those of the film's equilibria with its two neighbouring solids. In rev-vdW-DF2's tests of this slab with Cl, CO and an adatom, a finer k-mesh than the energies' moved an energy of adsorption by up to 0.03 eV (1.9%), a wider cell (where the site was the same) by 0.007 eV (0.5%), and more held layers by 0.07 eV (4.5%), where the percentages are of those energies' mean size.", "method": "Plane-wave PAW DFT. rev-vdW-DF2 made the structures and vibrations, from starts that learned potentials proposed, and r²SCAN+rVV10, optB88-vdW and RPBE are single points on those structures. optB88-vdW is close kin to rev-vdW-DF2, so their agreement shows little, and RPBE has no dispersion, so it binds large fragments too weakly. A star marks what is adsorbed. Each fragment is alone in its cell on a clean face, where a film that grows is crowded and rough. Energies are electronic, with no zero-point energy unless they say so. The slab is Al66Ti18, with its lowest 48 atoms held, in a cell of 1.40 nm² by 25 Å, with a dipole correction. Its k-mesh is 2×2 shifted for structures and 3×3 shifted for energies, which are extrapolated from a Gaussian smearing of 0.2 eV. Each energy had a search for lower electronic states. rev-vdW-DF2's also tested for a magnet, and the other methods have spin only where it found one. Free molecules and solids were relaxed in rev-vdW-DF2 too, in cells and meshes of their own, and each method has one cutoff for them and the slab. Atoms count as bonded within 1.22 times the sum of their covalent radii plus 0.1 Å, and hollows of different stacking aren't told apart. Wavenumbers are with the slab held still, so by the reduced mass the stretch of a bond to one of its atoms is too low, by up to about half where that atom is much the lighter.", "search": "The learned potential PET-MAD relaxed 32 starts, which were made by docking it at random sites. It then tried 16 changes to the lowest. Another learned potential relaxed 48 more starts. DFT relaxed 5 of the proposed structures.", "known_errors": ["Against 9 binding energies of H, O and small molecules on Ru, Rh and Ir, derived from measurements, the mean absolute error was 0.33 eV (29% of the mean size) in rev-vdW-DF2, 0.49 (43%) in r²SCAN+rVV10, 0.33 (29%) in optB88-vdW and 0.29 (25%) in RPBE. In rev-vdW-DF2, all of them were too strong. RPBE's error is mostly that of NH₃ and two alkanes, which it binds too weakly or not at all. In rev-vdW-DF2, 7 differences between them of over 0.2 eV (0.61 on average) were 25% off, and 100% had the right sign. So rev-vdW-DF2 missed our pass mark (0.2 eV and 25%, with differences under 50% off and 85% right in sign). Trends between faces are barely tested. No measured case had a halogen, a precursor or a large ligand, or was on Mo or a compound.", "A random 75 early fragments were searched again, about three times as hard and from another seed. In rev-vdW-DF2 that found a state over 0.1 eV lower (3% of a mean formation energy) in 6 of them, by at most 0.8 eV. The larger ones among them had had about 50 to 65 starts on PET-MAD, where later ones have 112."], "first_starts_that_became_something_else_on_PET-MAD": {"H* + I*": 21}, "adsorption_energy_eV": {"reaction": "HI(g) → HI*", "rev-vdW-DF2": -0.3, "r²SCAN+rVV10": -0.28, "optB88-vdW": -0.34, "RPBE": 0.02, "range": "0.36 eV, 153% of their mean size (0.06 eV without RPBE)", "signs": "too near zero to tell"}, "desorption": {"about": "Whole, by detailed balance with an ideal gas, assuming that every collision sticks with no barrier, on 15 sites a nm². It may react sooner. The adsorbate's atoms vibrate harmonically on a rigid slab, with imaginary modes and those under 50 cm⁻¹ raised to that, which understates the entropy of what is loosely bound.", "°C": [200, 300, 400], "rev-vdW-DF2_zero_point_change_on_adsorbing_eV": 0.02, "free_energy_of_adsorption_at_10_Pa_eV": {"rev-vdW-DF2": [0.73, 0.93, 1.14], "r²SCAN+rVV10": [0.75, 0.96, 1.16], "optB88-vdW": [0.69, 0.9, 1.1]}, "log10_rate_constant_per_s": {"rev-vdW-DF2": [11.6, 12.0, 12.3], "r²SCAN+rVV10": [11.9, 12.2, 12.5], "optB88-vdW": [11.2, 11.7, 12.0], "range": [0.7, 0.5, 0.5]}, "unbound_at_this_structure_or_too_weakly_bound_for_a_rate_in": ["RPBE"]}, "in_rev-vdW-DF2": {"bonded": "no bond to the slab", "bonds_to_the_slab_Å": "none, and the nearest contact is 3.70 Å", "own_bonds_Å": {"I1–H2": 1.65}, "bader_charge_e": -0.07, "bader_charges_e": {"I1": 0.01, "H2": -0.08}, "work_function_eV": {"clean": 4.3, "with_it": 4.17}, "largest_move_of_a_slab_atom_Å": 0.01, "wavenumbers_cm-1": "10 11 34 186 222 2049", "structure_Å": "I1 0.00 0.00 2.98; H2 0.42 0.00 4.57"}, "doubts": ["Some of these results are doubtful; see the notes after them."], "notes_on_the_results": {"doubts": ["In DFT 2 of its 5 starts didn't stay whole, and the lowest of those became H* + I*, so this minimum may be a high and short-lived one, whose energy is no guide to how strongly the face binds it."]}, "run_times": ["a search for a fragment's poses with the learned potential PET-MAD (86 atoms): 128 s on 16 vCPUs (AMD EPYC).", "relaxations with a learned potential, and not DFT (86 atoms): 4 s on one shared H100.", "rev-vdW-DF2 relaxation of a slab, 6 runs (84 to 86 atoms): 22 to 619 s each on 16 vCPUs (AMD EPYC, Intel Xeon).", "rev-vdW-DF2 single point on a slab, with a search for lower electronic states, 3 runs (84 to 86 atoms): 16 to 228 s each on 16 vCPUs (AMD EPYC).", "r²SCAN+rVV10 single point on a slab, with a search for lower electronic states, 2 runs (84 to 86 atoms): 87 to 180 s each on 16 vCPUs (AMD EPYC, Intel Xeon).", "optB88-vdW single point on a slab, with a search for lower electronic states, 2 runs (84 to 86 atoms): 23 to 33 s each on 16 vCPUs (AMD EPYC).", "RPBE single point on a slab, with a search for lower electronic states, 2 runs (84 to 86 atoms): 21 to 27 s each on 16 vCPUs (AMD EPYC).", "rev-vdW-DF2 force constants of an adsorbate by finite differences in the DFT code (86 atoms): 250 s on 16 vCPUs (AMD EPYC)."]}